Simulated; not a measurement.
{"formula": "SrPS4", "space_group": "P-1", "property": "band gap under pressure", "method": {"name": "r²SCAN+rVV10, from cells of slightly less and more volume with the shape and atoms relaxed, at 0 K", "program": "dft", "known_error": "In our tests of r²SCAN on nine mostly stiff crystals without moments, the gap's dE/d ln V was on average 1.0 eV from the measured one and its dE/dP 7 meV per GPa, though a soft crystal's error per GPa can be many times that."}, "notes": ["The remaining notes are on the crystal's structure and ground state.", "The gap in r²SCAN+rVV10 is typically 20 to 30% too narrow, by our tests."], "structure": {"cell": {"a": 6.188, "b": 6.975, "c": 7.587, "alpha": 81.8, "beta": 86.6, "gamma": 66.59}, "sites": [["Sr", "2i", 0.1704, 0.236, 0.2793], ["P", "2i", 0.2091, 0.2168, 0.7544], ["S", "2i", 0.0828, 0.6813, 0.0974], ["S", "2i", 0.2561, 0.9545, 0.6453], ["S", "2i", 0.2805, 0.4379, 0.5899], ["S", "2i", 0.4898, 0.8658, 0.078]], "relaxed_in": "r²SCAN+rVV10", "starting_structure": "a calculated one from the Alexandria database"}, "values": {"gap_slope_with_pressure_meV_per_GPa": -100, "gap_slope_with_log_volume_eV": 2.66, "least_direct_gap_slope_with_log_volume_eV": 1.6, "hydrostatic_bulk_modulus_GPa": 26.6}, "ground_state": {"method": "r²SCAN+rVV10", "program": "dft", "energy_above_hull_meV_per_atom": 61, "band_gap_eV": 2.33, "magnetic_order": "none"}, "notes_on_the_results": {"notes": ["With 2% less and more volume (steps of 0.02 in ln V), and the shape and atoms relaxed, the pressure changes by +0.57 and −0.50 GPa, which is a bulk modulus of 26.6 GPa. Each 1% of volume changes a by 0.33%, b by 0.46% and c by 0.29%, and the angles too.", "The r²SCAN+rVV10 gap changes by −54 meV when squeezed and by +52 meV when stretched, so dE/d ln V is 2.66 eV and dE/dP is −100.1 meV per GPa.", "The least direct gap changes by −32 meV when squeezed and by +31 meV when stretched, so its dE/d ln V is 1.60 eV and its dE/dP is −60.2 meV per GPa."]}, "run_times": {"this_property": ["r²SCAN+rVV10 relaxation in a fixed cell, 11 runs (12 atoms, 140 k-points): from 10 s (1 step) to 34 s (8 steps) on 16 vCPUs (AMD EPYC), summing to 4.5 min.", "r²SCAN+rVV10 single point with band energies, 3 runs (12 atoms): from 7 s (48 k-points, bands at 38 k-points) to 7 s (40 k-points, bands at 37 k-points) on 16 vCPUs (AMD EPYC), summing to 21 s.", "Together these used 77 vCPU-minutes."]}}